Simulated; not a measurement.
{"formula": "Pb0.733Sc0.267Se", "space_group": "Fm-3m", "property": "random alloy", "of": {"alloy": "Pb1-xScxSe", "x": 0.267}, "method": {"name": "r²SCAN+rVV10 on a special quasirandom cell of 60 atoms, at 0 K and without the entropy of mixing; the gap is HSE06's without spin–orbit coupling, from that cell's highest filled level to its lowest empty one", "program": "The DFT code, and icet 4.0 for the arrangement"}, "notes": ["Those differ slightly, which adds to the error of any difference between the runs, and can by itself fail a check.", "The gap is that of one small arrangement, whose outermost levels may lie on a few atoms, so it can differ in a larger cell.", "Pb and Sc differ by an odd number of valence electrons. The cell has no spin and no defect to compensate that, where a real alloy may trap or compensate its carriers.", "Neither end member was found to have moments, and the cell was calculated without spin.", "Spin–orbit coupling is left out, which may narrow the gap.", "The distances are means over each shared site's 6 nearest atoms in the structure that is given, and leave out any bond that the cell has formed since.", "Our list of phases has no other structure of this formula, so none was compared."], "caution": "Some of these results are doubtful; see the notes after them.", "structure": {"cell": {"a": 6.092}, "sites": [[{"Pb": 0.733, "Sc": 0.267}, "4a", 0, 0, 0], ["Se", "4b", 0.5, 0.5, 0.5]], "relaxed_in": "r²SCAN+rVV10", "starting_structure": "one between the relaxed PbSe and ScSe, both begun in the structure of PbSe, which is a measured one from the Crystallography Open Database"}, "values": {"band_gap_eV": 0.75, "mixing_energy_meV_per_atom": 26.6, "interaction_parameter_eV_per_shared_site": 0.272, "formation_energy_eV_per_atom": -0.953, "density_g_per_cm3": 7.24, "volume_Å3_per_atom": 27.85, "volume_above_vegards_law_percent": 7.1, "mean_lengths_of_the_given_structures_bonds_Å": {"Pb–Se": 3.22, "Sc–Se": 2.77}}, "ground_state": {"method": "r²SCAN+rVV10", "program": "dft", "energy_above_hull_meV_per_atom": 107}, "notes_on_the_results": {"notes": ["The cell didn't keep the structure that is given, since its atoms moved up to 1.1 Å from their sites and it was strained by 9%, so its values are those of a distorted form.", "Among measured and predicted phases the hull is of PbSe (Fm-3m), Sc2Se3 (Fddd) and Pb, and lies 80 meV per atom below the end members in this structure, from which the mixing energy is taken.", "The structure is the supercell's average, in PbSe's symmetry, and the atoms lie up to 1.11 Å from its sites. A learned potential took the relaxation's first steps, and DFT finished it.", "The formation energy is relative to fcc Pb, hcp Sc (ferromagnetic in r²SCAN+rVV10, unlike the real metal; the moments lower it by about 40 meV per atom) and trigonal Se."], "on_the_method": {"known_error": "In our tests on 27 semiconductors to which it gave under 1 eV, HSE06 missed the measured gap by 0.2 eV on average."}}, "run_times": {"this_property": ["r²SCAN+rVV10 single point, 11 runs: from 3 s (2 atoms, 6×6×6 k-mesh, spin-polarised) to 9 s (4 atoms, 864 k-points, spin-polarised, light settings) on 4 vCPUs (AMD EPYC), summing to 58 s.", "r²SCAN+rVV10 single point (60 atoms, 64 k-points): 2.8 min on 16 vCPUs (AMD EPYC).", "r²SCAN+rVV10 relaxation, 7 runs (2 atoms): from 7 s (1,024 k-points, spin-polarised, 2 steps) to 12 s (8×8×8 k-mesh, spin-polarised, 8 steps) on 4 vCPUs (AMD EPYC), summing to 61 s.", "r²SCAN+rVV10 relaxation (60 atoms, 36 k-points, 5 steps): 6.0 min on 16 vCPUs (AMD EPYC).", "r²SCAN+rVV10 single point with band energies, 3 runs (2 atoms): from 3 s (7×7×7 k-mesh, bands at 73 k-points) to 6 s (10×10×10 k-mesh, bands at 177 k-points) on 4 vCPUs, summing to 12 s.", "r²SCAN+rVV10 single point with band energies, 2 runs (60 atoms, 3×3×3 k-mesh): 4.2 min (bands at 30 k-points) and 6.2 min (bands at 68 k-points) on 16 vCPUs (AMD EPYC).", "r²SCAN+rVV10+SOC single point with band energies (2 atoms, 6×6×6 k-mesh, bands at 6 k-points): 4 s on 4 vCPUs (AMD EPYC 9R45).", "The learned potential PET-MAD, first guess at the structure, which DFT may not use (2 atoms): 12 s on 4 vCPUs (AMD EPYC).", "r²SCAN+rVV10 single point (2 atoms, 5×5×5 k-mesh, spin-polarised): 7 s on 4 vCPUs (AMD EPYC).", "The learned potential PET-MAD, relaxations of the shaken end members, with the choice of their supercell (60 atoms): 42 s on 4 vCPUs (AMD EPYC).", "icet and the learned potential PET-MAD, search for a special quasirandom structure, and its relaxation to start DFT from (60 atoms): 2.2 min on 4 vCPUs (AMD EPYC).", "r²SCAN+rVV10 relaxation, unconverged (60 atoms, 36 k-points, 6 steps): 8.9 min on 16 vCPUs (AMD EPYC).", "HSE06 single point with band energies (60 atoms, 4 k-points, bands at 2 k-points): 2.3 min on 32 vCPUs (AMD EPYC).", "Together these used 9.1 vCPU-hours.", "Of these, the runs added for a random alloy's supercell (methods run: r²SCAN+rVV10, a learned potential, HSE06) used 9.1 vCPU-hours.", "A calculation may also rest on runs that weren't added for it.", "Its runs, timed or not, include those on its pure end members."]}}